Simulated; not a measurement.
{"formula": "CsTmZnSe3", "space_group": "Cmcm", "property": "self-trapping of a carrier as a small polaron", "of": {"carrier": "hole"}, "method": {"name": "r²SCAN+rVV10 supercell at one k-point, searched from several distortions in PBEsol, with the carrier's self-interaction avoided by taking its energy from an orbital of the distorted, neutral cell and its forces from a run with a twentieth of it, and corrected for the cell's size", "program": "VASP 6.6.1, with our DFT code for the permittivities, and pydefect 0.10.1 for the correction", "known_error": "In 34 cases in oxides and halides, of which only three were free holes, it agreed with measurement on whether a carrier traps itself."}, "notes": ["The remaining notes are on the crystal's structure and ground state.", "Tm is calculated as trivalent, with its 4f electrons held in the core, so their moment and levels are left out. Its PAW file is pslibrary's, regenerated with an added f projector that was set by agreement with VASP.", "Tm's empty 4f level may really lie below the conduction band, and narrow the gap.", "The gap in r²SCAN+rVV10 is usually too narrow, unless a real 4f level lies inside it."], "structure": {"cell": {"a": 4.08, "b": 15.806, "c": 10.761}, "sites": [["Cs", "4c", 0, 0.2583, 0.25], ["Tm", "4a", 0, 0, 0], ["Zn", "4c", 0, 0.5407, 0.25], ["Se", "4c", 0, 0.946, 0.25], ["Se", "8f", 0, 0.3822, 0.5556]], "relaxed_in": "r²SCAN+rVV10", "starting_structure": "a measured one from the Crystallography Open Database"}, "values": {"trapping_energy_eV": 0.0}, "ground_state": {"method": "r²SCAN+rVV10", "program": "our DFT code", "energy_above_hull_meV_per_atom": 0, "magnetic_order_without_4f_moments": "none"}, "notes_on_the_results": {"notes": ["The supercell has 48 atoms, and its images lie 10.0 Å apart. In that cell, at one mean-value k-point, away from Γ, VASP relaxed five starting distortions with PBEsol, and then with r²SCAN+rVV10 the lowest that stayed localised and the likeliest that didn't. In r²SCAN+rVV10, at that k-point, the undistorted cell's highest filled orbital is 86% on Se and 10% on Tm, counting only what lies within spheres about the atoms. The hole's level is the energy of the highest filled orbital of the distorted, neutral cell.", "A localised hole is only metastable, and costs 0.09 eV more than a free one at the valence-band top. So the trapping energy is given as 0, though that cost is within this method's error. Its level lies 0.62 eV above that edge, and the distortion costs 0.71 eV.", "The carrier is shared by two Se, which close from 3.92 to 3.44 Å and hold 35% of its orbital each.", "These energies already include pydefect's correction for the cell's small size, mostly for the ions' polarisation beyond it. It lowers the hole's energy by 0.18 eV and deepens its level by 0.35 eV, but those parts depend on the supercell, and only the totals belong to the crystal. The correction uses a high-frequency permittivity of 4.2 to 5.5 by axis, and a static permittivity of 6.7 to 12.2 by axis.", "A starting distortion around a single atom was calculated for Se, and for no other element. The 4f shell of Tm is frozen, so the hole can't go into it here. If it does in the real crystal, it is trapped more deeply."]}, "run_times": {"this_property": ["Our DFT code, r²SCAN single point, 2 runs (12 atoms): 14 s (48 k-points) and 20 s (120 k-points) on 4 vCPUs (Intel Xeon).", "Our DFT code, r²SCAN single point with band energies (12 atoms, 48 k-points, bands at 52 k-points): 13 s on 16 vCPUs (Intel Xeon).", "Our DFT code, r²SCAN single point with band energies (12 atoms, 48 k-points, bands at 8 k-points): 13 s on 4 vCPUs (Intel Xeon).", "Our DFT code, r²SCAN DFPT Γ-point phonons, permittivity and Born charges with their ground state (12 atoms, 81 k-points, 768-point k-mesh for the field's response in a reduced basis): 26 min on 16 vCPUs (Intel Xeon).", "pydefect, finite-size charge corrections, 6 runs: 2 to 5 s each on 4 vCPUs (AMD EPYC), summing to 22 s."]}}